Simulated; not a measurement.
{"formula": "La2Co7", "space_group": "P6_3/mmc", "property": "relaxed structure and formation energy", "method": {"name": "r²SCAN", "program": "dft", "known_error": "On magnetic metals in our tests, it missed measured formation enthalpies by 0.08 eV per atom and volumes by 2% on average. Its competing phases and elements may have used any of our builds. Put on one zero, their energies agreed within 0.13 meV per atom in nine of ten, but about one magnetic run in fifty ended in another state."}, "notes": ["A learned potential took the relaxation's first steps, and DFT finished it. No distortion of lower symmetry was looked for, except any that an order of spins or orbitals brings, so the crystal may be unstable against one.", "The hull is built from a list of measured and predicted phases of these elements, in the same method. Most of those were relaxed by a learned potential and then loosely by DFT, which in a few left the potential's cell as it was.", "In our tests the cohesive energies of 22 transition metals missed by 0.4 eV per atom on average, and a compound carries its elements' errors in proportion.", "The states at the Fermi level are averaged over about 0.1 eV.", "A label such as La1 counts that element's sites, in the structure's order.", "The formation energy is relative to double hcp La and ferromagnetic fcc Co (lower in r²SCAN than its usual form).", "r²SCAN puts the magnetic metals Cr, Fe and Co too low in energy beside many of their compounds, so one that has been made can seem unstable, most of all where that element is among its competing phases. In our tests, the formation energies of CoSb, Co₂P, Zr₂Co, HfCo₂, FeGe, FeSi and Cr₃Si lay about 0.1 to 0.2 eV per atom above measured ones, but those of Pt's alloys with Cr or Fe (CrPt₃, FePt, FePt₃ and Fe₃Pt) lay about as far below.", "r²SCAN can give a metal moments that are too large, or that the real one lacks, and can choose the wrong order."], "values": {"formation_energy_eV_per_atom": 0.065, "energy_above_hull_meV_per_atom": 97, "cohesive_energy_eV_per_atom": 4.48, "band_gap_eV": 0.0, "states_at_fermi_level_per_eV_per_atom": 1.0, "unenhanced_sommerfeld_coefficient_mJ_per_K2_per_mol_of_atoms": 2.35, "density_g_per_cm3": 8.27, "volume_Å3_per_atom": 15.4, "magnetic_order": "ferromagnetic", "kind_of_order_is_decided_in_this_method": true, "net_moment_μB_per_formula_unit": 9.68, "dimensions_of_bonding": 3, "is_polar": false, "nearest_neighbours_Å": {"Co–Co": 2.36, "La–Co": 2.98}, "neighbours": {"La1": "12 Co (6 at 3.03, 3 at 3.04 and 3 at 3.17 Å) and 4 La (3 at 3.21 and 1 at 3.54 Å)", "La2": "18 Co at 2.98 to 3.24 Å and 2 La at 3.54 and 3.74 Å", "Co1": "6 Co at 2.59 Å and 6 La at 3.04 Å [icosahedron]", "Co2": "9 Co (3 at 2.36, 3 at 2.46 and 3 at 2.99 Å) and 3 La at 2.98 Å", "Co3": "9 Co (3 at 2.38, 3 at 2.52 and 3 at 2.99 Å) and 3 La at 2.99 Å", "Co4": "8 Co at 2.36 to 2.62 Å and 4 La at 3.19 Å [icosahedron]", "Co5": "7 Co at 2.38 to 2.72 Å and 5 La (2 at 3.03, 1 at 3.17 and 2 at 3.24 Å) [icosahedron]"}, "lowest_mixture_of_other_formulas": [{"formula": "LaCo3", "space_group": "R-3m", "share_of_atoms": 0.844, "formation_energy_eV_per_atom": -0.036, "structure_is_from": "Alexandria"}, {"formula": "LaCo13", "space_group": "Fm-3c", "share_of_atoms": 0.156, "formation_energy_eV_per_atom": -0.012, "structure_is_from": "the Materials Project"}], "energy_above_that_mixture_meV_per_atom": 97}, "measured": ["Measured: saturation moment per atom 0.733 μB."], "structure": {"cell": {"a": 5.166, "c": 23.999}, "sites": [["La", "4f", "1/3", "2/3", 0.0246], ["La", "4f", "1/3", "2/3", 0.172], ["Co", "2a", 0, 0, 0], ["Co", "4e", 0, 0, 0.1745], ["Co", "4f", "1/3", "2/3", 0.6647], ["Co", "6h", 0.8311, 0.6622, 0.25], ["Co", "12k", 0.1577, 0.3154, 0.5903]], "relaxed_in": "r²SCAN", "before_relaxation": {"source": "a calculated one from the Open Quantum Materials Database", "space_group": "P6_3/mmc", "cell": {"a": 5.037, "c": 24.456}, "sites": [["La", "4f", "1/3", "2/3", 0.028], ["La", "4f", "1/3", "2/3", 0.1724], ["Co", "2a", 0, 0, 0], ["Co", "4e", 0, 0, 0.1691], ["Co", "4f", "1/3", "2/3", 0.6682], ["Co", "6h", 0.8334, 0.6668, 0.25], ["Co", "12k", 0.1649, 0.3298, 0.5886]]}}, "notes_on_the_results": {"notes": ["Another structure of this formula, one from the Materials Project in space group R-3m, lies 7 meV per atom below the crystal. That structure has a formation energy of 0.059 eV per atom and 15.5 Å³ per atom, and is listed with 18 atoms in its primitive cell. On its own mesh of k-points, that structure's gap is zero in r²SCAN. The Materials Project or the COD lists a sample in that space group.", "The relaxed crystal is itself among the listed phases, one built by analogy with a form of La₂Ni₇."]}, "run_times": {"relaxation_and_ground_state": ["The learned potential PET-OMat, first guess at the structure, which DFT may not use (36 atoms): 11 s on 4 vCPUs (AMD EPYC).", "r²SCAN single point (36 atoms, 25 k-points, spin-polarised): 2.1 min on 4 vCPUs (AMD EPYC).", "r²SCAN single point, 7 runs (36 atoms, spin-polarised): from 98 s (128 k-points, light settings) to 18 min (400 k-points) on 16 vCPUs (AMD EPYC), summing to 36 min.", "r²SCAN single point, 3 runs (spin-polarised, light settings): from 14 min (36 atoms, 128 k-points) to 1.7 h (72 atoms, 64 k-points) on 32 vCPUs, summing to 2.2 h.", "r²SCAN relaxation, 6 runs (spin-polarised): from 85 s (36 atoms, 128 k-points, 5 steps) to 65 min (72 atoms, 49 k-points, 26 steps) on 16 vCPUs (AMD EPYC), summing to 76 min.", "r²SCAN single point, 13 runs: from 14 s (36 atoms, 128 k-points, light settings) to 9.1 min (72 atoms, 64 k-points, spin-polarised, light settings) on 16 vCPUs (AMD EPYC), summing to 23 min.", "r²SCAN single point (72 atoms, 200 k-points, spin-polarised): 12 min on 32 vCPUs (Intel Xeon).", "r²SCAN single point, with its SCF unconverged, 2 runs (spin-polarised, light settings): 6.2 min (36 atoms, 128 k-points) and 16 min (72 atoms, 64 k-points) on 16 vCPUs (AMD EPYC).", "r²SCAN relaxation (36 atoms, 98 k-points, spin-polarised, 7 steps): 25 min on 16 vCPUs (AMD EPYC).", "r²SCAN single point with band energies (36 atoms, 400 k-points, bands at 66 k-points, spin-polarised): 2.2 min on 16 vCPUs (AMD EPYC).", "Together these used 127 vCPU-hours."]}}